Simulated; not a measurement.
{"material": "AlN/Al₀.₇₅Ga₀.₂₅N on AlN(10−10)", "family": "junctions of wurtzite nitrides and oxides", "design": {"substrate": "AlN", "face": "10-10", "first": "AlN", "second": "Al0.75Ga0.25N"}, "junction": "AlN/Al₀.₇₅Ga₀.₂₅N on AlN(10−10)", "substrate": "AlN", "face": "10-10", "method": "VASP. Each layer is strained to the substrate's lattice and relaxed in r²SCAN+rVV10. Its band edges are HSE06's, plus the shift that spin–orbit coupling gives the valence edge in r²SCAN. A superlattice of the two, relaxed in r²SCAN, lines them up. An alloy's conduction edge is the centre of its lowest unfolded valley.", "check_against_measurements": {"summary": "Against ten measured wurtzite junctions, all with GaN or ZnO as one side, changes in the barrier for holes were worse than predicting none. That comes from ScAlN on GaN, which missed a second-hand value (Jin et al., 2020, as quoted by Lonergan et al., 2026) by 0.79 eV. Our DFT code gives the same barrier within 0.01, and the cause is unchecked. Scandium was left out of these rules after that was seen. The other nine missed by 0.07 on average, where their measured barriers average only 0.11 and none is over 0.25, so they miss the bar too. Of four barriers for electrons, two came out at about half the measured value, and one at over twice it. Larger barriers are unchecked, and the gaps weren't scored.", "properties": {"barrier for electrons": {"bar": "missed, with only four measured junctions against the six needed, which were 0.18 eV off on barriers that average 0.33", "least_change_taken_as_resolved": "0.35 eV"}, "barrier for holes": {"bar": "missed, with an error in a change of 0.25 eV, or 0.09 without one junction with scandium, where predicting no change has 0.17 and the bar is half of that", "least_change_taken_as_resolved": "0.35 eV"}}, "failed": {"barrier for holes, counting one junction with scandium, which was then left out of the family": "an error in a change of 0.25 eV, against a bar of 0.09 and 0.17 for predicting no change"}}, "limits": "The atoms are at rest and the interfaces abrupt. Each layer is taken as coherent and uniform, whether or not it could be grown so. This method's gaps are mostly too small, by up to about 0.3 eV in cubic III–V compounds, 0.5 in cubic II–VI ones and 0.9 in ZnO, so it can close a narrow gap that is really open. An alloy's small cell can split its top valence bands without any strain, which lifts its valence edge. The small cell also mixes the valleys, so the conduction edge can lie 0.3 eV above the cell's lowest level, and is then uncertain by about 0.1.", "definition": "A barrier is the step in energy that a carrier meets in passing from the first layer into the second, as the mean of the superlattice's two interfaces. For electrons it is the second layer's conduction edge less the first's, and for holes the first layer's valence edge less the second's.", "barriers_eV": {"HSE06": {"electrons": -0.4, "holes": -0.246}, "HSE06 with spin–orbit coupling": {"electrons": -0.4, "holes": -0.247}}, "alignment_as_calculated": "of type I, with both carriers in the second layer, though its smaller barrier is near enough to zero for the method's error to change the type", "first_layer": {"material": "AlN", "cell": "four atoms", "unstrained_a_by_Vegards_law_A": 3.102, "mean_strain_in_plane_percent": 0.0, "strain_along_growth_axis_percent": 0.01, "mean_tensile_stress_in_plane_GPa": 0.0, "mean_bond_lengths_A": {"Al–N": 1.888}, "band_gap_eV": {"HSE06": 5.636, "HSE06 with spin–orbit coupling": 5.635}, "HSE06_valleys_above_conduction_edge_eV": {"Γ": [0.0], "U": [0.67, 0.67, 0.67], "K": [0.71], "M": [1.55, 1.55, 1.55]}, "r2SCAN_splitting_of_top_two_valence_bands_eV": 0.223, "structure_before_relaxing": {"cell_A": [[4.97, 0.0, 0.0], [0.0, 3.102, 0.0], [0.0, -1.551, 2.686]], "symbols": ["Al", "N", "Al", "N"], "positions_A": [[1.242, -0.0, 1.791], [3.106, -0.0, 1.791], [3.728, 1.551, 0.895], [0.621, 1.551, 0.895]]}, "structure_after_relaxing": {"cell_A": [[4.97, 0.0, 0.0], [0.0, 3.102, 0.0], [0.0, -1.551, 2.687]], "symbols": ["Al", "N", "Al", "N"], "positions_A": [[1.226, 0.0, 1.791], [3.123, -0.0, 1.791], [3.711, 1.551, 0.895], [0.638, 1.551, 0.896]]}}, "second_layer": {"material": "Al0.75Ga0.25N", "cell": "one special quasirandom structure of 32 atoms", "unstrained_a_by_Vegards_law_A": 3.122, "mean_strain_in_plane_percent": -0.85, "strain_along_growth_axis_percent": 0.49, "mean_tensile_stress_in_plane_GPa": -3.9, "mean_bond_lengths_A": {"Al–N": 1.883, "Ga–N": 1.934}, "band_gap_eV": {"HSE06": 4.99, "HSE06 with spin–orbit coupling": 4.989}, "HSE06_valleys_above_conduction_edge_eV": {"Γ": [0.0], "U": [1.06, 1.11, 1.06], "K": [1.35], "M": [1.73, 1.92, 1.74]}, "r2SCAN_splitting_of_top_two_valence_bands_by_strain_and_the_cells_low_symmetry_eV": 0.144, "structure_before_relaxing": {"cell_A": [[9.94, 0.0, 0.0], [0.0, 6.204, 0.0], [0.0, -3.102, 5.435]], "symbols": ["Al", "N", "Al", "N", "Al", "N", "Ga", "N", "Al", "N", "Al", "N", "Al", "N", "Al", "N", "Al", "N", "Ga", "N", "Al", "N", "Al", "N", "Al", "N", "Ga", "N", "Ga", "N", "Al", "N"], "positions_A": [[1.242, -0.0, 1.812], [3.106, -0.0, 1.812], [3.728, 1.551, 0.906], [0.621, 1.551, 0.906], [1.242, -1.551, 4.529], [3.106, -1.551, 4.529], [3.728, -0.0, 3.623], [0.621, -0.0, 3.623], [1.242, 3.102, 1.812], [3.106, 3.102, 1.812], [3.728, 4.653, 0.906], [0.621, 4.653, 0.906], [1.242, 1.551, 4.529], [3.106, 1.551, 4.529], [3.728, 3.102, 3.623], [0.621, 3.102, 3.623], [6.212, -0.0, 1.812], [8.076, -0.0, 1.812], [8.698, 1.551, 0.906], [5.591, 1.551, 0.906], [6.212, -1.551, 4.529], [8.076, -1.551, 4.529], [8.698, -0.0, 3.623], [5.591, -0.0, 3.623], [6.212, 3.102, 1.812], [8.076, 3.102, 1.812], [8.698, 4.653, 0.906], [5.591, 4.653, 0.906], [6.212, 1.551, 4.529], [8.076, 1.551, 4.529], [8.698, 3.102, 3.623], [5.591, 3.102, 3.623]]}, "structure_after_relaxing": {"cell_A": [[9.94, 0.0, 0.0], [0.0, 6.204, 0.0], [0.0, -3.102, 5.434]], "symbols": ["Al", "N", "Al", "N", "Al", "N", "Ga", "N", "Al", "N", "Al", "N", "Al", "N", "Al", "N", "Al", "N", "Ga", "N", "Al", "N", "Al", "N", "Al", "N", "Ga", "N", "Ga", "N", "Al", "N"], "positions_A": [[1.236, 0.002, 1.816], [3.112, 0.004, 1.777], [3.708, 1.552, 0.901], [0.687, 1.554, 0.902], [1.224, -1.553, 4.527], [3.102, -1.585, 4.555], [3.703, -0.002, 3.62], [0.644, -0.003, 3.614], [1.247, 3.1, 1.819], [3.134, 3.099, 1.819], [3.695, 4.652, 0.904], [0.7, 4.65, 0.905], [1.22, 1.553, 4.525], [3.105, 1.585, 4.551], [3.699, 3.104, 3.621], [0.641, 3.105, 3.611], [6.182, 0.001, 1.808], [8.062, -0.001, 1.855], [8.683, 1.553, 0.904], [5.605, 1.551, 0.895], [6.193, -1.556, 4.53], [8.083, -1.554, 4.495], [8.689, -0.006, 3.619], [5.636, -0.033, 3.6], [6.167, 3.102, 1.816], [8.05, 3.101, 1.859], [8.698, 4.649, 0.914], [5.582, 4.654, 0.936], [6.199, 1.558, 4.533], [8.142, 1.553, 4.498], [8.692, 3.107, 3.617], [5.578, 3.137, 3.601]]}}, "superlattice_before_relaxing": {"cell_A": [[9.94, 0.0, 0.0], [0.0, 6.204, 0.0], [0.0, 0.0, 21.615]], "symbols": ["Al", "N", "Al", "N", "Al", "N", "Al", "N", "Al", "N", "Al", "N", "Al", "N", "Al", "N", "Al", "N", "Al", "N", "Al", "N", "Al", "N", "Al", "N", "Al", "N", "Al", "N", "Al", "N", "Al", "N", "Al", "N", "Al", "N", "Al", "N", "Al", "N", "Al", "N", "Al", "N", "Al", "N", "Al", "N", "Al", "N", "Al", "N", "Al", "N", "Al", "N", "Al", "N", "Al", "N", "Al", "N", "Al", "N", "Al", "N", "Al", "N", "Ga", "N", "Al", "N", "Al", "N", "Al", "N", "Al", "N", "Al", "N", "Ga", "N", "Al", "N", "Al", "N", "Al", "N", "Ga", "N", "Ga", "N", "Al", "N", "Al", "N", "Al", "N", "Al", "N", "Ga", "N", "Al", "N", "Al", "N", "Al", "N", "Al", "N", "Al", "N", "Ga", "N", "Al", "N", "Al", "N", "Al", "N", "Ga", "N", "Ga", "N", "Al", "N"], "positions_A": [[1.226, -0.0, 1.791], [3.123, -0.0, 1.791], [3.711, 1.551, 0.895], [0.638, 1.551, 0.896], [1.226, 4.653, 4.478], [3.123, 4.653, 4.478], [3.711, 0.0, 3.582], [0.638, -0.0, 3.582], [1.226, 3.102, 7.165], [3.123, 3.102, 7.164], [3.711, 4.653, 6.269], [0.638, 4.653, 6.269], [1.226, 1.551, 9.851], [3.123, 1.551, 9.851], [3.711, 3.102, 8.955], [0.638, 3.102, 8.956], [1.226, 3.102, 1.791], [3.123, 3.102, 1.791], [3.711, 4.653, 0.895], [0.638, 4.653, 0.896], [1.226, 1.551, 4.478], [3.123, 1.551, 4.478], [3.711, 3.102, 3.582], [0.638, 3.102, 3.582], [1.226, 0.0, 7.165], [3.123, -0.0, 7.164], [3.711, 1.551, 6.269], [0.638, 1.551, 6.269], [1.226, 4.653, 9.851], [3.123, 4.653, 9.851], [3.711, -0.0, 8.955], [0.638, -0.0, 8.956], [6.196, -0.0, 1.791], [8.093, -0.0, 1.791], [8.681, 1.551, 0.895], [5.608, 1.551, 0.896], [6.196, 4.653, 4.478], [8.093, 4.653, 4.478], [8.681, 0.0, 3.582], [5.608, -0.0, 3.582], [6.196, 3.102, 7.165], [8.093, 3.102, 7.164], [8.681, 4.653, 6.269], [5.608, 4.653, 6.269], [6.196, 1.551, 9.851], [8.093, 1.551, 9.851], [8.681, 3.102, 8.955], [5.608, 3.102, 8.956], [6.196, 3.102, 1.791], [8.093, 3.102, 1.791], [8.681, 4.653, 0.895], [5.608, 4.653, 0.896], [6.196, 1.551, 4.478], [8.093, 1.551, 4.478], [8.681, 3.102, 3.582], [5.608, 3.102, 3.582], [6.196, 0.0, 7.165], [8.093, -0.0, 7.164], [8.681, 1.551, 6.269], [5.608, 1.551, 6.269], [6.196, 4.653, 9.851], [8.093, 4.653, 9.851], [8.681, -0.0, 8.955], [5.608, -0.0, 8.956], [1.236, 0.002, 12.562], [3.112, 0.004, 12.524], [3.708, 1.552, 11.648], [0.687, 1.554, 11.649], [1.224, 4.651, 15.274], [3.102, 4.619, 15.301], [3.703, 6.202, 14.367], [0.644, 6.201, 14.361], [1.247, 3.1, 12.565], [3.134, 3.099, 12.566], [3.695, 4.652, 11.651], [0.7, 4.65, 11.652], [1.22, 1.553, 15.271], [3.105, 1.585, 15.297], [3.699, 3.104, 14.368], [0.641, 3.105, 14.357], [6.182, 0.001, 12.554], [8.062, 6.203, 12.601], [8.683, 1.553, 11.651], [5.605, 1.551, 11.642], [6.193, 4.648, 15.277], [8.083, 4.65, 15.242], [8.689, 6.198, 14.366], [5.636, 6.171, 14.346], [6.167, 3.102, 12.562], [8.05, 3.101, 12.606], [8.698, 4.649, 11.66], [5.582, 4.654, 11.683], [6.199, 1.558, 15.279], [8.142, 1.553, 15.245], [8.692, 3.107, 14.364], [5.578, 3.137, 14.348], [1.236, 3.104, 17.996], [3.112, 3.106, 17.958], [3.708, 4.654, 17.082], [0.687, 4.656, 17.083], [1.224, 1.549, 20.708], [3.102, 1.517, 20.736], [3.703, 3.1, 19.801], [0.644, 3.099, 19.795], [1.247, 6.202, 17.999], [3.134, 6.201, 18.0], [3.695, 1.55, 17.085], [0.7, 1.548, 17.086], [1.22, 4.655, 20.705], [3.105, 4.687, 20.732], [3.699, 0.002, 19.802], [0.641, 0.003, 19.792], [6.182, 3.103, 17.989], [8.062, 3.101, 18.036], [8.683, 4.655, 17.085], [5.605, 4.653, 17.076], [6.193, 1.546, 20.711], [8.083, 1.548, 20.676], [8.689, 3.096, 19.8], [5.636, 3.069, 19.781], [6.167, 6.204, 17.996], [8.05, 6.203, 18.04], [8.698, 1.547, 17.094], [5.582, 1.552, 17.117], [6.199, 4.66, 20.714], [8.142, 4.655, 20.679], [8.692, 0.005, 19.798], [5.578, 0.035, 19.782]]}, "superlattice_after_relaxing": {"cell_A": [[9.94, 0.0, 0.0], [0.0, 6.204, 0.0], [0.0, 0.0, 21.615]], "symbols": ["Al", "N", "Al", "N", "Al", "N", "Al", "N", "Al", "N", "Al", "N", "Al", "N", "Al", "N", "Al", "N", "Al", "N", "Al", "N", "Al", "N", "Al", "N", "Al", "N", "Al", "N", "Al", "N", "Al", "N", "Al", "N", "Al", "N", "Al", "N", "Al", "N", "Al", "N", "Al", "N", "Al", "N", "Al", "N", "Al", "N", "Al", "N", "Al", "N", "Al", "N", "Al", "N", "Al", "N", "Al", "N", "Al", "N", "Al", "N", "Al", "N", "Ga", "N", "Al", "N", "Al", "N", "Al", "N", "Al", "N", "Al", "N", "Ga", "N", "Al", "N", "Al", "N", "Al", "N", "Ga", "N", "Ga", "N", "Al", "N", "Al", "N", "Al", "N", "Al", "N", "Ga", "N", "Al", "N", "Al", "N", "Al", "N", "Al", "N", "Al", "N", "Ga", "N", "Al", "N", "Al", "N", "Al", "N", "Ga", "N", "Ga", "N", "Al", "N"], "positions_A": [[1.224, 0.003, 1.788], [3.118, 0.003, 1.799], [3.708, 1.546, 0.894], [0.632, 1.55, 0.885], [1.223, 4.653, 4.475], [3.119, 4.652, 4.478], [3.707, 0.001, 3.585], [0.634, 0.0, 3.58], [1.222, 3.102, 7.166], [3.117, 3.102, 7.164], [3.706, 4.653, 6.269], [0.634, 4.653, 6.268], [1.234, 1.552, 9.856], [3.127, 1.554, 9.853], [3.708, 3.102, 8.953], [0.635, 3.102, 8.961], [1.225, 3.099, 1.785], [3.119, 3.098, 1.788], [3.698, 4.657, 0.9], [0.643, 4.653, 0.891], [1.222, 1.551, 4.477], [3.118, 1.552, 4.48], [3.706, 3.101, 3.58], [0.635, 3.101, 3.578], [1.222, -0.0, 7.166], [3.118, -0.0, 7.166], [3.706, 1.551, 6.27], [0.634, 1.551, 6.269], [1.233, 4.652, 9.855], [3.126, 4.65, 9.852], [3.708, 0.0, 8.957], [0.636, 0.0, 8.963], [6.193, 0.005, 1.796], [8.09, -0.0, 1.788], [8.679, 1.55, 0.893], [5.608, 1.55, 0.884], [6.191, 4.653, 4.476], [8.089, 4.653, 4.472], [8.678, 0.0, 3.58], [5.604, 0.003, 3.585], [6.192, 3.102, 7.164], [8.089, 3.102, 7.153], [8.677, 4.653, 6.261], [5.604, 4.653, 6.268], [6.181, 1.552, 9.854], [8.073, 1.552, 9.812], [8.679, 3.102, 8.94], [5.6, 3.102, 8.954], [6.193, 3.097, 1.794], [8.09, 3.102, 1.787], [8.692, 4.653, 0.903], [5.589, 4.653, 0.935], [6.192, 1.551, 4.481], [8.089, 1.551, 4.473], [8.678, 3.101, 3.579], [5.604, 3.099, 3.584], [6.191, 0.0, 7.165], [8.089, -0.0, 7.154], [8.678, 1.551, 6.262], [5.603, 1.551, 6.27], [6.182, 4.653, 9.85], [8.073, 4.653, 9.81], [8.679, 0.0, 8.942], [5.6, 0.001, 8.955], [1.237, -0.001, 12.566], [3.117, -0.0, 12.516], [3.709, 1.556, 11.65], [0.695, 1.555, 11.66], [1.227, 4.651, 15.276], [3.105, 4.619, 15.302], [3.707, 6.201, 14.364], [0.649, 6.201, 14.364], [1.248, 3.103, 12.572], [3.137, 3.103, 12.568], [3.71, 4.648, 11.647], [0.693, 4.649, 11.658], [1.224, 1.554, 15.272], [3.11, 1.585, 15.296], [3.703, 3.106, 14.37], [0.643, 3.105, 14.362], [6.185, -0.003, 12.549], [8.065, 6.204, 12.604], [8.685, 1.555, 11.654], [5.603, 1.552, 11.653], [6.197, 4.647, 15.278], [8.087, 4.651, 15.248], [8.693, 6.197, 14.368], [5.64, 6.168, 14.343], [6.17, 3.107, 12.56], [8.052, 3.102, 12.61], [8.685, 4.65, 11.651], [5.602, 4.654, 11.643], [6.203, 1.557, 15.274], [8.147, 1.553, 15.249], [8.695, 3.109, 14.368], [5.581, 3.14, 14.346], [1.241, 3.104, 17.996], [3.118, 3.105, 17.959], [3.712, 4.654, 17.082], [0.693, 4.656, 17.084], [1.215, 1.547, 20.703], [3.097, 1.513, 20.734], [3.706, 3.1, 19.806], [0.647, 3.099, 19.79], [1.252, 6.202, 17.998], [3.139, 6.201, 17.998], [3.701, 1.55, 17.085], [0.705, 1.548, 17.086], [1.212, 4.657, 20.702], [3.102, 4.69, 20.732], [3.702, 0.002, 19.801], [0.642, 0.003, 19.785], [6.186, 3.103, 17.988], [8.066, 3.102, 18.047], [8.688, 4.656, 17.094], [5.608, 4.653, 17.076], [6.207, 1.544, 20.708], [8.102, 1.548, 20.715], [8.692, 3.096, 19.814], [5.644, 3.069, 19.782], [6.172, 6.204, 17.996], [8.053, 6.204, 18.05], [8.702, 1.548, 17.101], [5.587, 1.552, 17.115], [6.215, 4.66, 20.713], [8.165, 4.655, 20.718], [8.694, 0.005, 19.811], [5.586, 0.034, 19.783]]}, "run_times": ["r²SCAN+rVV10 relaxation of a strained layer in VASP, 2 runs (4 to 32 atoms): 80 to 874 s each on 16 vCPUs (AMD EPYC).", "r²SCAN and HSE06 levels of a strained layer in VASP, 2 runs (4 to 32 atoms): 66 to 1,165 s each on 16 vCPUs (AMD EPYC, Intel Xeon).", "r²SCAN levels of a strained layer, without and with spin–orbit coupling, in VASP, 2 runs (4 to 32 atoms): 36 to 662 s each on 16 vCPUs (AMD EPYC).", "r²SCAN relaxation of the superlattice in VASP (128 atoms): 625 s on 60 vCPUs (AMD EPYC)."]}